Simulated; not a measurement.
{"series": "Capture at the levels of Hf_Al–La_Al in α-Al₂O₃", "what_changes": "the charge", "about": "These values are gathered from the members' own records, and the series may have further members that aren't given here. A pair of members is compared in the methods that have both. The methods disagree on it if two put it in opposite orders, each by more than any stated margin, and it's otherwise too close to tell if one is within that margin. Signs are counted likewise. A percentage is null where the mean size is within the margin. Agreement between methods doesn't show that they're right.", "quantities": [{"quantity": "the level above the valence band, in eV", "methods_and_checks": ["DFT, in supercells of 120 to 224 sites, with the screened hybrid HSE06, r²SCAN with 1/ε∞ of exact exchange (DD-r²SCAN), the middle-range hybrid HISS and plain r²SCAN. Each has its own band edges and its own curves, along the line between the two charges' minima. A small v is a vacancy. HSE06's levels passed their lab check, missing 55 measured ones, mostly in Si, Ge and GaN, by 0.13 eV on average (10% of the gap), while HISS's and r²SCAN's failed it. HSE06's differences within a host missed by 0.14 eV, nearly their own mean size, its only three in oxides were about 0.4 eV too shallow, and no gate oxide or silicon nitride was checked."], "members": [{"member": "(+3/+2)", "note": "Its own record has further notes. It's outside the gap in r²SCAN.", "HSE06": 0.1, "DD-r²SCAN": 1.1, "HISS": 0.54, "r²SCAN": -0.47}, {"member": "(+2/+1)", "note": "Its own record has further notes. It's outside the gap in r²SCAN.", "HSE06": 0.47, "DD-r²SCAN": 1.43, "HISS": 0.89, "r²SCAN": -0.08}, {"member": "(+1/0)", "HSE06": 6.63, "DD-r²SCAN": 7.67, "HISS": 7.31, "r²SCAN": 5.75}], "agreement": {"margin": 0.03, "all methods": {"on_each_pair's_order": {"disagree": 0}}, "DD-r²SCAN against HSE06": {"on_each_member's_sign": {"disagree": 0}, "on_each_pair's_order": {"disagree": 0}, "mean_absolute_difference_as_percent_of_the_mean_size": 41.7, "mean_absolute_difference_in_changes_between_members_as_percent_of_their_mean_size": 1.2}, "HISS against HSE06": {"on_each_member's_sign": {"disagree": 0}, "on_each_pair's_order": {"disagree": 0}, "mean_difference": 0.513, "mean_absolute_difference_as_percent_of_the_mean_size": 21.4, "mean_absolute_difference_in_changes_between_members_as_percent_of_their_mean_size": 4.0}, "r²SCAN against HSE06": {"on_each_pair's_order": {"disagree": 0}, "mean_difference": -0.667, "mean_absolute_difference_as_percent_of_the_mean_size": 27.8, "mean_absolute_difference_in_changes_between_members_as_percent_of_their_mean_size": 5.1}}}, {"quantity": "the mean of the two charges' relaxation energies, in eV", "methods_and_checks": ["DFT, in supercells of 120 to 224 sites, with the screened hybrid HSE06, r²SCAN with 1/ε∞ of exact exchange (DD-r²SCAN), the middle-range hybrid HISS and plain r²SCAN. Each has its own band edges and its own curves, along the line between the two charges' minima. A small v is a vacancy. These missed their lab check: 20 in HSE06, mostly in GaN, were too large by 0.17 eV on average (53% of their mean), as an offset and not a factor, though changes within a host were good to 28%."], "members": [{"member": "(+3/+2)", "note": "Its own record has further notes. HSE06's and r²SCAN's rest on an extended curve.", "HSE06": 1.4, "DD-r²SCAN": 1.67, "HISS": 1.64, "r²SCAN": 0.58}, {"member": "(+2/+1)", "note": "Its own record has further notes. r²SCAN's rests on an extended curve.", "HSE06": 1.32, "DD-r²SCAN": 1.65, "HISS": 1.63, "r²SCAN": 0.72}, {"member": "(+1/0)", "HSE06": 1.31, "DD-r²SCAN": 1.38, "HISS": 1.36, "r²SCAN": 1.27}], "agreement": {"margin": 0.03, "all methods": {"on_each_member's_sign": {"disagree": 0}, "on_each_pair's_order": {"agree": 0}}, "DD-r²SCAN against HSE06": {"on_each_member's_sign": {"disagree": 0}, "on_each_pair's_order": {"disagree": 0}, "mean_difference": 0.223, "mean_absolute_difference_as_percent_of_the_mean_size": 16.6, "mean_absolute_difference_in_changes_between_members_as_percent_of_their_mean_size": 288.9}, "HISS against HSE06": {"on_each_member's_sign": {"disagree": 0}, "on_each_pair's_order": {"disagree": 0}, "mean_absolute_difference_as_percent_of_the_mean_size": 14.9, "mean_absolute_difference_in_changes_between_members_as_percent_of_their_mean_size": 288.9}, "r²SCAN against HSE06": {"on_each_member's_sign": {"disagree": 0}, "on_each_pair's_order": {"agree": 0}, "mean_difference": -0.487, "mean_absolute_difference_as_percent_of_the_mean_size": 36.2, "mean_absolute_difference_in_changes_between_members_as_percent_of_their_mean_size": 866.7}}}, {"quantity": "the classical barrier to capturing a hole, in eV, where the level is in the gap and the curves give one under 2.5", "methods_and_checks": ["DFT, in supercells of 120 to 224 sites, with the screened hybrid HSE06, r²SCAN with 1/ε∞ of exact exchange (DD-r²SCAN), the middle-range hybrid HISS and plain r²SCAN. Each has its own band edges and its own curves, along the line between the two charges' minima. A small v is a vacancy. These missed their lab check: half of 16 in HSE06 were 0.12 to 2.3 eV where the measured activation energy is under 0.09, so a high one doesn't show that the real capture is slow."], "members": [{"member": "(+3/+2)", "note": "Its own record has further notes. HSE06's and DD-r²SCAN's rest on an extended curve.", "DD-r²SCAN": 0.05}, {"member": "(+2/+1)", "note": "Its own record has further notes. HSE06's, DD-r²SCAN's and HISS's rest on an extended curve.", "DD-r²SCAN": 0.0, "HISS": 0.07}, {"member": "(+1/0)", "note": "HSE06's is over 2.5."}]}]}